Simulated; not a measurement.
{"step": "TiH(N(CH3)2)2Cl* + H* → Ti(N(CH3)2)2Cl* + H2*", "face": "Al₃Ti(110)", "about": "Part of a network of reactions for the thermal atomic layer deposition of Al3Ti on itself. The slab was cut from the crystal at rev-vdW-DF2's lattice (a = 3.833, c = 8.610 Å), and is 8.1 Å thick, with its lowest 57% of atoms held and Al outermost. In rev-vdW-DF2 it had the lowest surface energy of 23 endings of 9 low-index faces that aren't polar, each in its smallest cell, at chemical potentials midway between those of the film's equilibria with its two neighbouring solids. In rev-vdW-DF2's tests of this slab with Cl, CO and an adatom, a finer k-mesh than the energies' moved an energy of adsorption by up to 0.03 eV (1.9%), a wider cell (where the site was the same) by 0.007 eV (0.5%), and more held layers by 0.07 eV (4.5%), where the percentages are of those energies' mean size.", "method": "Plane-wave PAW DFT in our DFT code. rev-vdW-DF2 made the structures and vibrations, from starts that learned potentials proposed, and r²SCAN+rVV10, optB88-vdW and RPBE are single points on those structures. optB88-vdW is close kin to rev-vdW-DF2, so their agreement shows little, and RPBE has no dispersion, so it binds large fragments too weakly. A star marks what is adsorbed. Each fragment is alone in its cell on a clean face, where a film that grows is crowded and rough. Energies are electronic, with no zero-point energy unless they say so. The slab is Al66Ti18, with its lowest 48 atoms held, in a cell of 1.40 nm² by 27.5 Å, with a dipole correction. Its k-mesh is 2×2 shifted for structures and 3×3 shifted for energies, which are extrapolated from a Gaussian smearing of 0.2 eV. Each energy had a search for lower electronic states. rev-vdW-DF2's also tested for a magnet, and the other methods have spin only where it found one. Wavenumbers are with the slab held still, so by the reduced mass the stretch of a bond to one of its atoms is too low, by up to about half where that atom is much the lighter. Reactants and products are each at their lowest found, and apart, from runs that aren't among those timed here. For a metal complex that any cycle doses, a whole silane, H2, O2, O3 and N2O, that is only among the forms in which it lands from the gas. Atoms count as bonded within 1.22 times the sum of their covalent radii plus 0.1 Å, and hollows of different stacking aren't told apart.", "search": "The learned potential PET-MAD began 18 scans and 40 guesses with the bonds half made, and refined the lowest. Another learned potential climbed from 32 copies of the lowest tops. DFT tried 2 of the lowest paths, and a lower one may exist. Moves between sites and conformers are taken to be faster than the step. One calculator jumped between all these structures, which is the likely cause of any warning on its trajectory's energy.", "known_errors": ["Against 15 barriers of small molecules on Ru, Rh, Ir and NiAl, derived from measurements (three are those of functionals that match molecular beams, one of them RPBE), the mean absolute error was 0.41 eV (46% of the mean size) in rev-vdW-DF2, 0.50 (55%) in r²SCAN+rVV10, 0.35 (39%) in optB88-vdW and 0.16 (18%) in RPBE. On average rev-vdW-DF2 put the 7 from the gas 0.56 eV (77%) too low, the 5 splittings on the surface 0.29 eV (31%) too low and the 3 recombinations 0.28 eV (22%) too high. In rev-vdW-DF2, 29 differences between them of over 0.2 eV (0.87 on average) were 58% off, and 86% had the right sign. So rev-vdW-DF2 missed our pass mark (0.2 eV and 25%, with differences under 50% off and 85% right in sign). RPBE met it. Trends between faces are barely tested. No measured case had a halogen, a precursor or a large ligand, or was on Mo or a silicide.", "In all 26 whole reactions that were checked against tabulated enthalpies (of metal halides, carbonyls and RuO₄), all four methods put the way from the gaseous precursor to the film too far uphill, by a mean 1.6 to 1.9 eV a molecule (47% to 57% of the mean size). Their spread doesn't show this error, and how it's shared among the steps is unknown.", "A random 162 steps were searched again on PET-MAD alone, about three times as hard and from another seed. In rev-vdW-DF2 its top was over 0.1 eV lower (about 14% of a typical barrier) in 24, and that much higher in 11. Only 10 of the lower ones were converged saddles that lead to the products, and those were at most 0.5 eV lower.", "As a test of the program alone, VASP made r²SCAN+rVV10 single points on the same structures for 1099 steps of smaller fragments without spin. Its barriers differed from our DFT code's by a mean 0.004 eV (0.6% of their mean size), and by at most 0.03."], "outcome": "The top is a saddle that was converged on DFT's forces, with a negative curvature along its mode. DFT relaxations from its two sides gave the structures before and after it. Those could stop at 0.05 eV/Å, so either may be a shelf and no true minimum. It's the highest point of a path of several stages, not all of which DFT followed.", "top_above_the_reactants_eV": {"rev-vdW-DF2": 0.8, "r²SCAN+rVV10": 0.82, "optB88-vdW": 0.82, "RPBE": 0.76, "range": "0.06 eV, 7% of their mean size (0.02 eV without RPBE)"}, "reaction_energy_eV": {"rev-vdW-DF2": 0.52, "r²SCAN+rVV10": 0.61, "optB88-vdW": 0.51, "RPBE": 0.19, "range": "0.42 eV, 92% of their mean size (0.10 eV without RPBE)", "signs": "agree"}, "rates": {"about": "By transition-state theory, at kT/h over the highest in free energy of the top and the two sides, with no tunnelling, diffusion or count of equivalent paths. Where two fragments meet, a constant is per site, and is to be multiplied by both coverages. The adsorbate's atoms vibrate harmonically on a rigid slab, with imaginary modes and those under 50 cm⁻¹ raised to that, which understates the entropy of what is loosely bound.", "°C": [200, 300, 400], "forward": {"rev-vdW-DF2_zero_point_change_to_the_top_eV": -0.03, "rev-vdW-DF2_prefactor_over_the_top_at_300_°C_per_s": "6.7e+12", "log10_rate_constant_per_s": {"rev-vdW-DF2": [4.6, 6.1, 7.1], "r²SCAN+rVV10": [4.4, 5.9, 7.0], "optB88-vdW": [4.4, 5.9, 7.0], "RPBE": [5.1, 6.5, 7.4], "range": [0.7, 0.6, 0.4], "range_without_RPBE": [0.2, 0.2, 0.1]}}, "backward": {"rev-vdW-DF2_zero_point_change_to_the_top_eV": 0.06, "rev-vdW-DF2_prefactor_over_the_top_at_300_°C_per_s": "4.7e+08", "log10_rate_constant_per_s": {"rev-vdW-DF2": [5.3, 5.7, 5.9], "r²SCAN+rVV10": [5.9, 6.2, 6.4], "optB88-vdW": [4.9, 5.4, 5.7], "RPBE": [2.2, 3.1, 3.8], "range": [3.7, 3.1, 2.6], "range_without_RPBE": [1.0, 0.8, 0.7]}}}, "in_rev-vdW-DF2": {"apart": {"TiH(N(CH3)2)2Cl*": "Ti to 4 Al and 1 Ti; N to 1 Al (×2); Cl to 1 Al; H to 1 Al", "H*": "H to 2 Al and 1 Ti", "Ti(N(CH3)2)2Cl*": "Ti to 4 Al and 1 Ti; N to 1 Al (×2)", "H2*": "no bond to the slab"}, "along_the_path": {"before": {"eV_against_the_top_on_the_structures_mesh": -0.14, "parting_Ti1–H21_Å": 1.86, "forming_H21–H22_Å": 1.94, "bonded": "Ti to 4 Al and 1 Ti; N to 1 Al (×2); Cl to 1 Al; H to 1 Al"}, "top": {"eV_against_the_top_on_the_structures_mesh": 0.0, "parting_Ti1–H21_Å": 1.83, "forming_H21–H22_Å": 1.13, "bonded": "Ti to 4 Al and 1 Ti; N to 1 Al (×2); Cl to 1 Al; H to 1 Al"}, "after": {"eV_against_the_top_on_the_structures_mesh": -0.06, "parting_Ti1–H21_Å": 1.95, "forming_H21–H22_Å": 0.84, "bonded": "Ti to 4 Al and 1 Ti; N to 1 Al (×2); Cl to 1 Al"}}, "at_the_top": {"bonds_to_the_slab_Å": {"Ti1–Al(s)": [2.78, 2.87, 2.94, 3.08], "Ti1–Ti(s)": [2.9], "N6–Al(s)": [1.97], "N15–Al(s)": [1.98], "Cl20–Al(s)": [2.42], "H21–Al(s)": [1.99]}, "own_bonds_Å": {"Ti1–N6": 2.22, "C2–N6": 1.48, "N6–C7": 1.48, "Ti1–N15": 2.22, "C11–N15": 1.48, "N15–C16": 1.48, "Ti1–Cl20": 2.46, "Ti1–H21": 1.83, "Ti1–H22": 1.77}, "bader_charge_e": -1.58, "bader_charges_e": {"Ti1": 1.38, "C2": 0.29, "N6": -1.34, "C7": 0.3, "C11": 0.29, "N15": -1.35, "C16": 0.3, "Cl20": -0.77}, "work_function_eV": {"clean": 4.3, "with_it": 4.0}, "d_band_centre_of_the_bonded_atoms_when_clean_eV": 1.23, "largest_move_of_a_slab_atom_Å": 0.19, "wavenumbers_cm-1": "772i 71 88 96 126 140 156 171 177 189 205 212 232 248 252 267 279 287 304 318 323 422 433 489 495 605 701 891 895 953 1014 1017 1064 1069 1087 1089 1119 1124 1196 1199 1380 1382 1409 1410 1413 1419 1427 1432 1434 1439 1442 1449 1452 1571 2827 2875 2891 2893 2925 2932 2946 2948 2991 2995 3009 3021", "structure_Å": "Ti1 0.00 0.00 1.58; C2 2.63 -1.39 2.77; H3 3.25 -2.31 2.84; H4 2.45 -1.03 3.80; H5 3.19 -0.62 2.23; N6 1.35 -1.69 2.10; C7 0.75 -2.84 2.82; H8 1.46 -3.69 2.84; H9 -0.17 -3.18 2.34; H10 0.51 -2.56 3.86; C11 -2.72 1.05 2.52; H12 -3.53 1.82 2.51; H13 -2.62 0.70 3.57; H14 -3.05 0.21 1.90; N15 -1.45 1.62 2.05; C16 -1.12 2.74 2.95; H17 -0.27 3.32 2.58; H18 -1.99 3.42 3.03; H19 -0.87 2.37 3.96; Cl20 1.72 1.57 2.37; H21 -1.22 -1.30 1.97; H22 -0.92 -0.74 2.90; Ti(s) 0.08 0.14 -1.31; Al(s) -1.32 -1.94 0.10; Al(s) 1.46 2.25 0.07; Al(s) 1.47 -2.01 0.16; Al(s) -1.34 2.19 0.16"}}, "run_times": ["a search for a fragment's poses with the learned potential PET-MAD (105 atoms): 813 s on 16 vCPUs (Intel Xeon).", "a search for a step's saddles with the learned potential PET-MAD (106 atoms): 1,772 s on 16 vCPUs (AMD EPYC).", "rev-vdW-DF2 search for a saddle and its ends in our DFT code, with the learned potential PET-MAD choosing the steps, 2 runs (106 atoms): 438 to 10,308 s each on 16 vCPUs (Intel Xeon).", "rev-vdW-DF2 relaxation of a slab in our DFT code (84 atoms): 22 s on 16 vCPUs (AMD EPYC).", "rev-vdW-DF2 single point on a slab in our DFT code, with a search for lower electronic states, 2 runs (84 atoms): 15 to 220 s each on 16 vCPUs (AMD EPYC).", "r²SCAN+rVV10 single point on a slab in our DFT code, with a search for lower electronic states, 2 runs (84 to 106 atoms): 85 to 421 s each on 16 vCPUs (AMD EPYC, Intel Xeon).", "optB88-vdW single point on a slab in our DFT code, with a search for lower electronic states, 2 runs (84 to 106 atoms): 29 to 42 s each on 16 vCPUs (AMD EPYC).", "RPBE single point on a slab in our DFT code, with a search for lower electronic states, 2 runs (84 to 106 atoms): 21 to 53 s each on 16 vCPUs (AMD EPYC, Intel Xeon).", "searches for saddles and their ends with a learned potential, and not DFT (106 atoms): 22 s on one shared H100.", "rev-vdW-DF2 single point on a slab in our DFT code, with a search for lower electronic states (106 atoms): 193 s on 32 vCPUs (Intel Xeon).", "rev-vdW-DF2 force constants of an adsorbate by finite differences in our DFT code, 4 runs (106 atoms): 761 to 1,851 s each on 16 vCPUs (AMD EPYC, Intel Xeon)."]}